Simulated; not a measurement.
{"formula": "Sc4Rh2PtZn", "space_group": "R-3m", "property": "orbital make-up of the electronic states", "method": {"name": "r²SCAN, with Löwdin's projections of the states", "program": "our DFT code", "known_error": "In our tests on 61 crystals, our DFT code and VASP agreed within 0.05 eV on a centre and 1 point on a share nine times in ten, but another choice of orbitals often changes a share by 10 to 60% of itself, and typically moves a centre by 0.1 eV, or by 0.3 for an early metal's d and 0.7 for a metal's p."}, "notes": ["Our DFT code projects the states on free atoms' orbitals, made orthogonal by Löwdin's method, and our own script averages over energy, so counts and shares are approximate.", "A shell's centre is the mean energy of the middle 80% of its filled states, over all its element's atoms, and its marks are the means around their 10% and 90% points. Its count includes its share of the bonds, so a formally empty shell has one too.", "In our tests against measurement (in arXiv:1505.05245 and arXiv:2007.11150), r²SCAN put the d states of Zn and Cd 1.6 to 3.2 eV too high.", "Energies are from the Fermi level, and states are counted down to −12 eV, or −17 for Sc 3d and Zn 3d. A shell may have gaps between its marks, so its centre is a mean and needn't be a level. Weight in a distant band can pull a mark far out, and the centre too.", "Densities of states are of both spins, and are converged to about 5%, except beside narrow peaks and in dips. Those at the Fermi level are averaged over about 0.1 eV, so beside a steep edge they take in its tail.", "The rest of the states lies in shells that aren't named, such as most elements' outer s, or in no orbital, as between the atoms. Most metals' empty p shells aren't projected on, so their neighbours' counts and shares take in part of that weight.", "The d shell of Sc is wide enough to take in part of the neighbours' states, so its weight in the filled states and at the Fermi level can be too high.", "These states are calculated without spin–orbit coupling, which would split Pt 5d."], "values": {"filled_shells": {"Sc 3d": {"electrons_per_atom": 1.9, "centre_eV": -2.47, "lower_mark_eV": -4.8, "upper_mark_eV": -0.5}, "Rh 4d": {"electrons_per_atom": 8.4, "centre_eV": -2.73, "lower_mark_eV": -4.0, "upper_mark_eV": -1.8}, "Pt 5d": {"electrons_per_atom": 9.0, "centre_eV": -4.14, "lower_mark_eV": -4.7, "upper_mark_eV": -2.4}, "Zn 3d": {"electrons_per_atom": 9.9, "centre_eV": -7.55, "lower_mark_eV": -7.6, "upper_mark_eV": -7.5}}, "states_at_the_fermi_level_per_eV_per_atom": 0.46, "mean_states_per_eV_per_atom_in_ranges_from_the_fermi_level": {"−1.5 to 0 eV": 0.45, "−0.3 to 0 eV": 0.41, "0 to 0.3 eV": 0.51, "0 to 1.5 eV": 0.9}, "shares_at_the_fermi_level_percent": {"Sc 3d": 40, "Rh 4d": 21, "Pt 5d": 5, "the rest": 34}, "states_at_the_fermi_level_per_eV_per_atom_of_its_element": {"Sc 3d": 0.37, "Rh 4d": 0.38, "Pt 5d": 0.18, "Zn 3d": 0.008}}, "structure": {"cell": {"a": 4.596, "c": 22.649}, "sites": [["Sc", "6c", 0, 0, 0.1238], ["Sc", "6c", 0, 0, 0.3742], ["Rh", "6c", 0, 0, 0.2496], ["Pt", "3a", 0, 0, 0], ["Zn", "3b", 0, 0, 0.5]], "relaxed_in": "r²SCAN", "starting_structure": "a calculated one from the Alexandria database"}, "ground_state": {"method": "r²SCAN", "program": "our DFT code", "energy_above_hull_meV_per_atom": 29, "magnetic_order": "none"}, "notes_on_the_results": {"notes": ["Within 1.5 eV of the Fermi level the density of states, per eV and atom and averaged over about 0.1 eV, is highest (1.49) at +1.40 eV. Within 1.5 eV of the Fermi level it is lowest (0.37) at −1.10 eV."]}, "run_times": {"this_property": ["Our DFT code, r²SCAN single point with density of states (8 atoms, 9×9×9 k-mesh, 17×17×17 k-mesh for the density of states): 29 s on 16 vCPUs (AMD EPYC)."]}}